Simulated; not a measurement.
{"formula": "HfGeTe4", "space_group": "Cmc2_1", "property": "vacancy", "of": {"defect": "Ge vacancy", "charge": 0}, "method": {"name": "r²SCAN+rVV10 supercell, relaxed in a fixed cell", "program": "dft", "known_error": "In 25 pure metals the vacancy's energy was 0.3 eV from the measured one on average and up to 1.1 eV off, and five vacancies other than O's in compounds with a gap were 0.2 to 1.1 eV too low; no alloy or metallic compound was checked, and of magnetic compounds only two oxides, whose O vacancies were 0.3 and 0.9 eV too high."}, "notes": ["It is in a supercell of 60 atoms that repeats every 11.0 Å.", "In the compound the chemical potential of Ge is at most its element's, and wherever it is lower, the vacancy costs less by as much.", "Only the neutral defect was calculated, though in a crystal with a gap a charged one may cost less.", "The values leave out spin–orbit coupling.", "The remaining notes are on the crystal's structure and ground state.", "With spin–orbit coupling a gap in r²SCAN+rVV10 is usually too narrow, so it needn't be nearer the real one than the gap without."], "caution": "Some of these results are doubtful; see the notes after them.", "values": {"formation_energy_with_its_atom_put_in_its_element_eV": 1.43, "element_as": "Ge (space group Fd-3m)", "change_of_net_moment_muB": 0.0}, "structure": {"cell": {"a": 3.996, "b": 16.154, "c": 11.028}, "sites": [["Hf", "4a", 0, 0.1531, 0], ["Ge", "4a", 0, 0.2716, 0.1893], ["Te", "4a", 0, 0.1208, 0.7276], ["Te", "4a", 0, 0.2231, 0.4237], ["Te", "4a", 0, 0.3982, 0.6869], ["Te", "4a", 0, 0.4805, 0.4696]], "relaxed_in": "r²SCAN+rVV10", "starting_structure": "a measured one from the Crystallography Open Database"}, "ground_state": {"method": "r²SCAN+rVV10", "program": "dft", "energy_above_hull_meV_per_atom": 0, "magnetic_order": "none"}, "notes_on_the_results": {"notes": ["With no atom moved, it would take 1.84 eV in a run without spin, and perhaps far less with spin. In the unrelaxed cell, electrons or holes crowd the bands, for which our own rough estimate has taken 0.10 eV off. Without such corrections, relaxing gains 0.51 eV.", "Relaxing moves the nearest atoms: 3 Te by between 0.58 Å inwards and 0.17 Å outwards; 1 Hf by 0.26 Å outwards. The only distance that shortens by 0.4 Å or more, to under 3.6 Å, is Te–Te, from 3.88 to 2.83 Å.", "The crystal's gap in r²SCAN+rVV10 is 0.49 eV, and the vacancy leaves no level deep in it, and no free electrons or holes.", "A learned potential (PET-OMat) gave DFT its first guess. It also pushed the atoms around this vacancy to look for other minima, and the lowest that it reached in that way led DFT to the form that counts. Such a search can miss a still lower one. Nine further starting structures for DFT had a new bond or two between the vacancy's anions, or one anion moved into the empty site. Those gave no clearly lower form. Also relaxed: the same site from its first guess, 0.13 eV higher (its largest move is Hf's 0.23 Å); the same site from a starting structure with an anion in the empty site, 0.53 eV higher (its largest move is Te's 3.43 Å and its shortest new contact is Te–Te at 2.79 Å).", "The remaining notes are on the crystal's structure and ground state.", "In r²SCAN+rVV10, a gap as narrow as this crystal's is often half the real one, or less."]}, "run_times": {"this_property": ["The learned potential PET-OMat, relaxations of a supercell with a vacancy (59 atoms, 1 defect position): 40 s on 16 vCPUs (AMD EPYC).", "r²SCAN+rVV10 relaxation in a fixed cell, 17 runs (8 k-points): from 50 s (59 atoms, 8 steps) to 3.4 min (59 atoms, 16 steps) on 16 vCPUs, summing to 39 min.", "r²SCAN+rVV10 single point, 35 runs (59 atoms): from 31 s (8 k-points) to 3.3 min (24 k-points, spin-polarised) on 16 vCPUs, summing to 54 min.", "r²SCAN+rVV10 single point, 2 runs (12 atoms): 17 s (40 k-points) and 20 s (120 k-points) on 4 vCPUs (AMD EPYC).", "Together these used 25 vCPU-hours.", "Its runs, timed or not, include those on the perfect crystal, but not any shared ones behind its element's energy."]}}